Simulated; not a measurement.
{"formula": "WSe2", "space_group": "P6_3/mmc", "property": "point defect", "of": {"defect": "La on W's site"}, "method": {"name": "DD-RSH-CAM supercell at one k-point, with the atoms relaxed from where r²SCAN+rVV10 left them after a search in PBEsol, and corrected for its size, with r²SCAN+rVV10's changes of energy in a larger supercell of 114 atoms", "program": "VASP 6.6.1, with our DFT code for the band gap and the permittivities, and pydefect 0.10.1 for the correction", "known_error": "This sort of defect wasn't checked systematically, but donors' levels deeper than 0.1 eV were 0.4 eV from measured ones on average, and anion vacancies' 0.2 eV; those tests had no larger supercell and no relaxation in the hybrid. This method failed a later check on impurities of many sorts, though it would have passed without the cases in Ge. It missed 6 of 24 measured levels, and we allowed at most a fifth. With each missed one put at a band edge, it was off by 19% of the gap on average, and a guess of mid-gap by 28%. That leaves out 82 more, which it hadn't settled or hadn't been run for. Of the 17 in hosts other than Ge it missed 3, and was off by 14%, against that guess's 25%."}, "notes": ["Charges from +1 to −2 were calculated, in a supercell of 54 atoms whose images lie 9.9 Å apart. There, at one mean-value k-point, away from Γ, VASP relaxed 13 defect structures with PBEsol, and then, with r²SCAN+rVV10, the best at each charge that the defect held. A relaxation stops, often at its first step in the second functional, once it is predicted to gain under 4 meV more in the first or 8 meV in the second, and that gain is counted. One that runs out of steps may have up to 50 meV left. The size correction (after Kumagai and Oba) uses a static permittivity of 6.4 to 14.6 by axis.", "Where La has a partly filled d or f shell, its levels are less sure, since its starting structures and spins come from semilocal functionals, and a hybrid too can misplace such a shell.", "No charge more negative than −2 was calculated, though it may reach one, so a level may be missing. This La has three valence electrons fewer than the W that it replaces, so the defect could take electrons as far as a charge of −3, and may well have further acceptor levels. Each charge's spin was chosen at a k-point that splits degenerate levels, and in PBEsol unless another came close there, so a higher one may be the true one. Only the nearest neighbours are listed, so longer bonds may be left out.", "The remaining notes are on the crystal's structure and ground state.", "The gap in r²SCAN+rVV10 is typically 20 to 30% too narrow, by our tests."], "structure": {"cell": {"a": 3.3, "c": 13.149}, "sites": [["W", "2c", "1/3", "2/3", 0.25], ["Se", "4f", "1/3", "2/3", 0.6233]], "relaxed_in": "r²SCAN+rVV10", "starting_structure": "a measured one from the Crystallography Open Database"}, "values": {"host_band_gap_eV": 1.52, "stable_charges": [0, -1, -2], "further_charges_may_be_stable": true, "transition_levels": [{"charges": "0/-1", "above_valence_band_eV": 0.46, "below_conduction_band_eV": 1.06}, {"charges": "-1/-2", "above_valence_band_eV": 0.92, "below_conduction_band_eV": 0.59}], "capture_of_a_carrier": {"charge_before": 0, "captures": "electron", "zero_phonon_line_eV": 1.06, "relaxation_energy_eV": 0.11, "mean_phonon_energy_meV": 19, "huang_rhys_factor": 6.0, "classical_barrier_to_nonradiative_capture_eV": 1.98, "emission_peak_if_radiative_eV": 0.95, "emission_width_at_300_K_eV": 0.18}}, "ground_state": {"method": "r²SCAN+rVV10", "program": "our DFT code", "energy_above_hull_meV_per_atom": 0, "magnetic_order": "none"}, "notes_on_the_results": {"notes": ["VASP then relaxed the perfect cell and four of the defect's structures in DD-RSH-CAM, on the same lattice but without dispersion forces. The perfect cell's atoms moved by up to 0.02 Å, which gained 0.21 eV, and the defect's structures were given the same moves beforehand. The valence-band top is the perfect cell's highest level, moved by r²SCAN's step from its k-point to the true top. The gap of 1.52 eV is DD-RSH-CAM's by our DFT code on r²SCAN's structure, plus the 0.02 eV by which relaxing widened it at the cell's k-point. These values leave out spin–orbit coupling, which narrows the ground state's gap by 0.08 eV. DD-RSH-CAM's share of exact exchange falls from 100% at short range to 8% at long range, which is the inverse of the crystal's electronic permittivity, and is half way between at 0.4 Å. Where a band edge is made of d levels whose shell isn't full, DD-RSH-CAM's gap can be far too wide: by 1 to 3 eV in the monoxides from MnO to NiO (Liu et al., 2020, J. Phys.: Condens. Matter 32, 015502). In our tests it is 0.7 eV too wide in TiO₂, whose shell is empty, and in LiCoO₂, whose cobalt has no moment, it is 6.5 eV where HSE06 gives 4.2.", "With r²SCAN+rVV10, VASP also relaxed the states that are stable or nearly so in a larger supercell, of 114 atoms whose images lie 14.4 Å apart, and corrected them likewise. That changed their energies by −0.44 eV at 0, −0.38 eV at −1 and −0.49 eV at −2. DD-RSH-CAM wasn't run in that cell, and its energies at those charges are given the same changes. A still larger cell might move a level by up to as much again, either way.", "As the Fermi level rises through the gap, the defect's charge goes from 0 to −1, then −2. (0/−1) lies 0.46 eV above the valence-band top and 1.06 eV below the conduction-band bottom. (−1/−2) lies 0.92 eV above the valence-band top and 0.59 eV below the conduction-band bottom. No positive state was found to be stable in the gap.", "Counting from the valence-band top, the study from r²SCAN+rVV10's energies, in HSE06's gap of 1.5 eV, has (0/−1) at 0.43 eV; (−1/−2) at 0.83 eV. That puts (0/−1) 1.08 eV and (−1/−2) 0.67 eV below HSE06's conduction-band bottom.", "At a charge of −1, with two unpaired electrons and 83% of the atoms' spin on seven W, it has 6 Se at 2.80 Å and 6 W at 3.41 Å, where W had 6 Se at 2.51 Å and 6 W at 3.30 Å. At a charge of −2, with one unpaired electron and 64% of the atoms' spin on two W, it has 6 Se at 2.78 to 2.81 Å and 3 W at 3.36 to 3.39 Å, where W had 6 Se at 2.51 Å and 3 W at 3.30 Å. At a charge of 0, with one unpaired electron and 85% of the atoms' spin on six W, it has 6 Se at 2.81 Å and 2 W at 3.41 Å, where W had 6 Se at 2.51 Å and 2 W at 3.30 Å.", "The defect's own relaxation in DD-RSH-CAM gained 0.02 eV at +1, 0.02 eV at 0, 0.01 eV at −1 and 0.01 eV at −2.", "At a charge of 0 the defect can capture an electron from the conduction-band bottom, which frees 1.06 eV. The atoms then move, by 1.9 amu^½ Å in mass-weighted distance, and give 0.11 eV to phonons, so the emission peaks at 0.95 eV. By the forces that set off that motion, the phonons' mean energy is 19 meV, and so the Huang–Rhys factor is 6.0. That makes the band 0.11 eV wide at half its height in the cold, and 0.18 eV at 300 K. The two states' parabolas cross 2.0 eV up, which is the classical barrier to capture without light. Any error in DD-RSH-CAM's gap passes into these energies. Stiff modes rule the phonons' mean energy, so the Huang–Rhys factor is a lower bound. This hybrid's light wasn't checked against measurement.", "The functionals r²SCAN+rVV10, HSE06 and DD-RSH-CAM agree that this defect can turn negative (an acceptor level), and that it is stable at a charge of 0, −1 and −2. A level counts here however deep it is, and needn't dope the crystal. Further charges may be stable in each. Of the levels that can be compared, (−1/−2) differs most: r²SCAN+rVV10, HSE06 and DD-RSH-CAM put it 55%, 59% and 61% of the way up their gaps, and differ by 6% of the gap. These results aren't independent: each hybrid starts from r²SCAN+rVV10's structures and spins and tries no other charge, and r²SCAN+rVV10 takes HSE06's band edges.", "Across a series of dopants on W's site in this crystal, r²SCAN+rVV10, HSE06 and DD-RSH-CAM mostly agree on the trend of the levels that all three give as values. Among 15 dopants, 109 pairs of those levels have the same charges and lie at least 5% of the gap apart in some functional, and all three put 108 of these pairs in the same order. That leaves out any level that one of them doesn't settle, on which they may agree less. On whether a dopant can turn positive, negative, both or neither anywhere in the gap, they agree for 13 of the 15 whose stable charges all three give."]}, "run_times": {"this_property": ["Our DFT code, r²SCAN DFPT permittivity and Born charges with their ground state (6 atoms, 128 k-points, further k-points of its own for the field's response): 41 s on 4 vCPUs (Intel Xeon).", "Our DFT code, RPA@r²SCAN dielectric matrix at one q-point with its ground state (6 atoms, 9 k-points, 1,113 empty bands, 150 eV screening cutoff): 21 s on 16 vCPUs (Intel Xeon).", "Our DFT code, DD-RSH-CAM single point (6 atoms, 128 k-points): 33 s on 16 vCPUs (Intel Xeon).", "Our DFT code, DD-RSH-CAM's screened stand-in single point with band energies (6 atoms, 128 k-points, bands at 3 k-points): 23 s on 16 vCPUs (AMD EPYC).", "Our DFT code, r²SCAN single point, 2 runs (6 atoms): 4 s (363 k-points) and 6 s (98 k-points) on 4 vCPUs.", "Our DFT code, r²SCAN single point with band energies, 3 runs (6 atoms): from 4 s (98 k-points, bands at 27 k-points) to 15 s (243 k-points, bands at 4 k-points) on 4 vCPUs, summing to 28 s.", "Our DFT code, HSE06 single point with band energies (6 atoms, 128 k-points, bands at 3 k-points): 21 s on 16 vCPUs (AMD EPYC).", "Our DFT code, r²SCAN DFPT Γ-point phonons, permittivity and Born charges with their ground state (6 atoms, 128 k-points, further k-points of its own for the field's response): 44 s on 4 vCPUs (AMD EPYC 9R45).", "pydefect, finite-size charge corrections, 21 runs: 2 to 4 s each on 4 vCPUs (Intel Xeon), summing to 51 s.", "Its runs, timed or not, include those on the perfect crystal, and the semilocal search for the defect's structures."]}}